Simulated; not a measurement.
{"formula": "SrIrPdGaSn", "space_group": "P4/nmm", "property": "relaxed structure and formation energy", "method": {"name": "r²SCAN", "program": "our DFT code", "known_error": "On alloys and other crystals with few anions or none in our tests, it missed measured formation enthalpies by 0.05 eV per atom and volumes by 1.5% on average. Its competing phases and elements may have used any of our builds. Put on one zero, their energies agreed within 0.13 meV per atom in nine of ten, but about one magnetic run in fifty ended in another state."}, "notes": ["A learned potential took the relaxation's first steps, and DFT finished it. No distortion of lower symmetry was looked for, except any that an order of spins or orbitals brings, so the crystal may be unstable against one.", "The values with spin–orbit coupling rest on a further run, with no atom moved. All the others leave it out. In our tests on six compounds, our DFT code and VASP differed by 0.01 eV per atom on average in the coupling's effect on the formation energy.", "The hull is built from a list of measured and predicted phases of these elements, in the same method. Most of those were relaxed by a learned potential and then loosely by DFT, which in a few left the potential's cell as it was.", "In our tests the cohesive energies of 22 transition metals missed by 0.4 eV per atom on average, and a compound carries its elements' errors in proportion.", "The states at the Fermi level are averaged over about 0.1 eV.", "Our list of phases has no other structure of this formula, so none was compared.", "r²SCAN puts grey tin, the reference for Sn, about 0.1 eV per atom too far below white tin, the metal (against the real difference in Mehl et al., arXiv:2010.07168). So a metal's formation energy can be about 0.1 eV too high for each Sn atom, as our fit to measured intermetallics also finds, with a wide scatter. That changes its energy above the hull only where elemental Sn is a competing phase."], "structure": {"origin_choice": 2, "cell": {"a": 4.418, "c": 10.798}, "sites": [["Sr", "2c", 0.25, 0.25, 0.2525], ["Ir", "2a", 0.75, 0.25, 0], ["Pd", "2c", 0.25, 0.25, 0.6168], ["Ga", "2b", 0.75, 0.25, 0.5], ["Sn", "2c", 0.25, 0.25, 0.8677]], "relaxed_in": "r²SCAN", "before_relaxation": {"source": "a calculated one from the Open Quantum Materials Database", "space_group": "P4/nmm", "origin_choice": 2, "cell": {"a": 4.45, "c": 10.873}, "sites": [["Sr", "2c", 0.25, 0.25, 0.2501], ["Ir", "2a", 0.75, 0.25, 0], ["Pd", "2c", 0.25, 0.25, 0.6189], ["Ga", "2b", 0.75, 0.25, 0.5], ["Sn", "2c", 0.25, 0.25, 0.8673]]}}, "values": {"formation_energy_eV_per_atom": -0.635, "energy_above_hull_meV_per_atom": 75, "cohesive_energy_eV_per_atom": 4.46, "band_gap_eV": 0.0, "states_at_fermi_level_per_eV_per_atom": 0.49, "unenhanced_sommerfeld_coefficient_mJ_per_K2_per_mol_of_atoms": 1.16, "density_g_per_cm3": 9.06, "volume_Å3_per_atom": 21.08, "magnetic_order": "none", "formation_energy_with_spin_orbit_eV_per_atom": -0.623, "band_gap_with_spin_orbit_eV": 0.0, "states_at_fermi_level_with_spin_orbit_per_eV_per_atom": 0.49, "dimensions_of_bonding": 3, "is_polar": false, "nearest_neighbours_Å": {"Pd–Ga": 2.54, "Ir–Sn": 2.63, "Sr–Sn": 3.38}, "neighbours": {"Sr": "4 Sn at 3.38 Å, 4 Pd at 3.43 Å, 4 Ga at 3.47 Å and 4 Ir at 3.51 Å", "Ir": "4 Sn at 2.63 Å, 4 Ir at 3.12 Å and 4 Sr at 3.51 Å", "Pd": "4 Ga at 2.54 Å, 1 Sn at 2.71 Å and 4 Sr at 3.43 Å", "Ga": "4 Pd at 2.54 Å, 4 Ga at 3.12 Å and 4 Sr at 3.47 Å", "Sn": "4 Ir at 2.63 Å, 1 Pd at 2.71 Å and 4 Sr at 3.38 Å"}, "lowest_mixture_of_other_formulas": [{"formula": "SrIr2Ga2", "space_group": "Fddd", "share_of_atoms": 0.5, "formation_energy_eV_per_atom": -0.674, "structure_is_by_analogy": true}, {"formula": "SrPd2Sn2", "space_group": "P2_1/m", "share_of_atoms": 0.5, "formation_energy_eV_per_atom": -0.747, "structure_is_from": "OQMD"}], "energy_above_that_mixture_meV_per_atom": 75}, "notes_on_the_results": {"notes": ["The formation energy is relative to fcc Sr (ferromagnetic in r²SCAN, unlike the real metal; the moments lower that metal by about 8 meV per Sr atom), fcc Ir, fcc Pd (ferromagnetic in r²SCAN, unlike the real metal; the moments lower that metal by about 10 meV per Pd atom), α-Ga and grey Sn.", "No lower state came from starting with parallel spins."]}, "run_times": {"relaxation_and_ground_state": ["The learned potential PET-MAD, first guess at the structure, which DFT may not use (10 atoms): 17 s on 4 vCPUs (Intel Xeon).", "Our DFT code, r²SCAN single point, 5 runs (10 atoms): from 11 s (144 k-points, light settings) to 31 s (384 k-points) on 4 vCPUs (Intel Xeon), summing to 1.8 min.", "Our DFT code, r²SCAN relaxation, 2 runs (10 atoms): 6 s (196 k-points, 6 steps) and 8 s (384 k-points, 7 steps) on 16 vCPUs (AMD EPYC).", "Our DFT code, r²SCAN single point with band energies (10 atoms, 256 k-points, bands at 121 k-points): 21 s on 16 vCPUs (Intel Xeon).", "Our DFT code, r²SCAN single point with density of states (10 atoms, 147 k-points, 1,176-point k-mesh for the density of states): 5 s on 16 vCPUs (AMD EPYC).", "Our DFT code, r²SCAN+SOC single point with density of states (10 atoms, 147 k-points, 1,176-point k-mesh for the density of states): 17 s on 16 vCPUs (AMD EPYC).", "Together these used 23 vCPU-minutes."]}}